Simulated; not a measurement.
{"formula": "Cs2C2", "space_group": "P-62m", "property": "electric field gradients and quadrupole couplings", "method": {"name": "r²SCAN", "program": "dft", "known_error": "In our tests on 74 crystals, 83 quadrupole couplings of various elements lay typically 10% from the measured ones, and within 25% four times in five, though small ones can be far off."}, "notes": ["The gradients are for atoms at rest. Vzz is the tensor's principal value of largest size. A coupling is the size of eQVzz/h, for the isotope's tabulated quadrupole moment Q (Stone, IAEA, INDC(NDS)-0833, 2021). A site's number counts its element's sites in the structure's order.", "The remaining notes are on the crystal's structure and ground state.", "The gap in r²SCAN is typically 20 to 30% too narrow, by our tests."], "caution": "Some of these results are doubtful; see the notes after them.", "values": {"sites": {"Cs1": {"Vzz_1e21_V_per_m2": 8.74, "asymmetry": 0.93, "Vzz_axis": "along c", "isotope": "133Cs", "quadrupole_coupling_size_MHz": 0.725, "highest_NQR_line_MHz": 0.141}, "Cs2": {"Vzz_1e21_V_per_m2": -5.34, "asymmetry": 0.81, "Vzz_axis": "at right angles to c", "isotope": "133Cs", "quadrupole_coupling_size_MHz": 0.443, "highest_NQR_line_MHz": 0.088}, "C1": {"Vzz_1e21_V_per_m2": -6.85, "asymmetry": 0.0}, "C2": {"Vzz_1e21_V_per_m2": -6.41, "asymmetry": 0.0}}}, "structure": {"cell": {"a": 8.611, "c": 5.965}, "sites": [["Cs", "3f", 0.2667, 0, 0], ["Cs", "3g", 0.5987, 0, 0.5], ["C", "2e", 0, 0, 0.3944], ["C", "4h", "1/3", "2/3", 0.1057]], "relaxed_in": "r²SCAN", "starting_structure": "a calculated one from the Open Quantum Materials Database"}, "ground_state": {"method": "r²SCAN", "program": "dft", "energy_above_hull_meV_per_atom": 237, "magnetic_order": "none"}, "notes_on_the_results": {"notes": ["Where the asymmetry is near 1, Vzz's sign and axis say little.", "The remaining notes are on the crystal's structure and ground state.", "Another structure of this formula, one from the Materials Project in space group Pnma, lies 9 meV per atom below the crystal."]}, "run_times": {"this_property": ["r²SCAN single point with electric field gradients (12 atoms, 175 k-points): 16 s on 4 vCPUs (AMD EPYC)."]}}